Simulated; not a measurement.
{"material": "amorphous Ge₃₁As₁₃Te₄₄Se₁₂", "family": "selector and phase-change alloys", "design": {"base": "Te", "second": "Se", "second_percent": 12, "third": "Ge", "third_percent": 31, "fourth": "As", "fourth_percent": 13}, "nominal_atomic_percent": {"As": 13.0, "Ge": 31.0, "Se": 12.0, "Te": 44.0}, "method": "One cell of this glass, which learned potentials quenched from the melt and DFT then relaxed. One cell's values scatter about the glass's. The melts were cooled under a load, which was chosen to bring six trial glasses near their measured densities. So fast a quench leaves more disorder than a real glass has, and the composition may really crystallise or unmix. VASP then calculated the cells in r²SCAN+rVV10 at one k-point, without spin. A cell counts as relaxed if no force is over 0.15 eV/Å. A learned potential proposes how the ions follow a strain or a field, and directions in which it slides are pinned. That can leave one cell's modulus a fifth too high. The moduli are Voigt's averages, an upper bound. Neighbours are counted within 0.4 Å of the sum of their covalent radii but not across four-membered rings, and their means are over the atoms. The mean bond length averages each kind of bond's median. The formation energy is from the elements' crystals and molecules, whose runs had their own cutoff and k-meshes, with no correction. The electrons' responses are plain r²SCAN's. The spectrum is of independent electrons on a finer mesh, with the empty bands raised by HSE06's shift. Tauc's line is fitted where α is 100,000 to 400,000 per cm. The index is at 1550 nm, from that spectrum alone. The index leaves out the defects' absorption, below the Tauc gap or under 0.25 eV in r²SCAN. A nearly gapless cell's index can be a fifth from the others'.", "check_against_measurements": {"summary": "Against measurements on chalcogenide films and glasses, this method's mean error, and its root-mean-square error in a change, were: density 3% low and 4% (32 cases, and 1 with no value); Young's modulus 14% low and 20% (32 cases); index 7% high and 11% (18 cases); dielectric constant κ 4% high and 24% (8 cases, and 2 with no value); Tauc gap 22% low and 29% (27 cases). Over amorphous materials of all sorts, they were 1% high and 2% for 50 bond lengths, and 1% high and 13% for 53 coordination numbers. Between like materials the Tauc gap did no better than predicting no change. There were too few cases to judge dielectric constant κ. No formation energy or thermal conductivity was compared.", "properties": {"density": {"bar": "met", "least_change_taken_as_resolved": "10%"}, "Young's modulus": {"bar": "missed, with an error in a change of 20%, against a bar of 13% and 44% for predicting no change", "least_change_taken_as_resolved": "22%"}, "refractive index": {"bar": "missed, with an error in a change of 11%, against a bar of 3.5% and 22% for predicting no change", "least_change_taken_as_resolved": "13%"}, "mean bond length": {"bar": "missed, with an error in a change of 2.7% among films, against a bar of 2% and 22% for predicting no change", "least_change_taken_as_resolved": "4%"}, "mean coordination number": {"bar": "missed, with an error in a change of 13% (15% among films), against a bar of 10% and 69% for predicting no change", "least_change_taken_as_resolved": "17%"}}, "failed": {"Tauc gap, between like materials": "an error in a change of 29%, against a bar of 9% and 24% for predicting no change"}}, "atoms_in_the_cell": {"As": 14, "Ge": 32, "Se": 12, "Te": 45}, "density_g_per_cm3": 5.102, "youngs_modulus_gpa": 20.073, "mean_coordination": 2.796, "mean_bond_length_angstrom": 2.595, "formation_energy_ev_per_atom": 0.026, "bulk_modulus_gpa": 15.617, "shear_modulus_gpa": 7.806, "failures": [], "structure_from_the_learned_potential": {"cubic_cell_side_angstrom": 14.731, "positions_angstrom": {"As": [[0.675, 1.011, 3.275], [13.296, 1.363, 4.536], [4.561, 0.101, 11.713], [12.53, 5.237, 0.926], [4.941, 13.231, 13.597], [5.802, 0.882, 2.307], [4.851, 9.028, 6.09], [4.039, 7.85, 0.672], [3.595, 9.866, 4.156], [8.296, 6.619, 8.372], [6.646, 14.318, 0.373], [6.703, 1.37, 11.583], [3.8, 2.002, 1.427], [11.847, 14.431, 3.305]], "Ge": [[14.045, 10.733, 12.795], [3.295, 3.399, 10.003], [11.202, 5.769, 2.953], [5.124, 4.125, 6.338], [7.76, 10.758, 1.584], [11.048, 5.009, 12.079], [8.952, 4.194, 5.613], [5.781, 13.452, 10.037], [13.393, 12.829, 4.411], [6.33, 7.064, 14.719], [3.299, 12.461, 2.035], [0.823, 12.056, 3.171], [10.852, 9.306, 3.26], [12.928, 14.109, 13.048], [2.059, 1.794, 8.552], [0.034, 13.439, 10.086], [11.292, 1.738, 10.857], [11.795, 6.618, 6.954], [10.186, 7.363, 14.138], [5.084, 3.681, 14.608], [0.695, 9.287, 6.524], [8.17, 8.813, 14.645], [1.448, 9.827, 10.152], [3.57, 6.243, 12.13], [9.986, 12.04, 5.753], [6.33, 8.245, 11.309], [13.569, 2.689, 10.827], [9.254, 14.443, 8.507], [13.555, 11.066, 0.466], [1.987, 2.658, 4.6], [7.427, 1.68, 8.449], [12.6, 8.838, 9.696]], "Se": [[11.559, 0.193, 9.146], [3.023, 13.948, 0.054], [10.399, 7.25, 11.675], [12.12, 11.031, 5.396], [13.601, 6.894, 8.456], [3.86, 3.467, 3.368], [3.301, 1.933, 6.479], [12.467, 7.555, 0.256], [6.633, 8.285, 8.916], [13.434, 4.75, 12.004], [5.792, 14.659, 7.977], [9.443, 7.292, 2.554]], "Te": [[5.721, 11.41, 6.733], [4.672, 13.858, 3.849], [7.157, 2.268, 5.788], [3.248, 2.666, 12.49], [9.977, 14.571, 5.185], [10.015, 4.699, 14.496], [13.988, 13.624, 0.666], [5.24, 10.788, 0.953], [7.928, 10.01, 12.323], [0.237, 0.866, 12.134], [8.403, 10.447, 4.194], [0.194, 9.683, 2.16], [7.378, 6.29, 5.872], [8.232, 13.921, 11.104], [2.135, 7.69, 4.168], [14.445, 8.347, 11.841], [10.058, 8.439, 7.61], [10.928, 4.197, 7.312], [0.292, 4.55, 5.195], [3.887, 8.865, 12.108], [5.639, 4.078, 9.044], [2.388, 14.0, 8.909], [4.752, 11.138, 9.335], [14.44, 2.932, 8.307], [1.463, 12.017, 11.968], [12.049, 12.013, 11.73], [0.539, 5.167, 2.436], [6.391, 5.756, 12.364], [10.936, 0.972, 13.336], [14.197, 14.406, 6.341], [10.986, 10.581, 0.637], [2.759, 5.595, 14.541], [10.079, 3.472, 3.407], [1.893, 5.572, 10.203], [9.361, 11.81, 8.27], [14.224, 10.844, 8.483], [0.058, 2.574, 1.295], [7.372, 1.881, 14.066], [9.03, 12.814, 0.554], [2.944, 8.493, 7.868], [4.644, 6.849, 3.048], [9.427, 3.515, 10.694], [1.998, 11.52, 5.518], [6.844, 5.104, 1.612], [12.784, 7.129, 4.595]]}}, "structure_relaxed_by_dft": {"cubic_cell_side_angstrom": 14.85, "positions_angstrom": {"As": [[0.699, 0.947, 3.317], [13.442, 1.257, 4.602], [4.445, 14.643, 11.953], [12.609, 5.314, 0.912], [5.142, 13.196, 13.909], [5.945, 0.962, 2.353], [4.746, 9.079, 6.387], [4.202, 7.825, 0.677], [3.666, 10.104, 4.408], [8.357, 6.723, 8.497], [6.793, 14.525, 0.404], [6.01, 1.671, 11.736], [3.873, 1.981, 1.428], [12.075, 14.508, 3.188]], "Ge": [[14.169, 10.873, 12.825], [3.154, 3.476, 9.868], [11.316, 5.843, 2.995], [5.215, 4.127, 6.32], [7.89, 10.922, 1.605], [11.066, 5.039, 12.06], [9.033, 4.225, 5.791], [5.909, 13.587, 10.293], [13.49, 12.793, 4.382], [6.549, 7.172, 0.037], [3.493, 12.45, 2.278], [0.851, 12.204, 3.148], [10.898, 9.342, 3.245], [13.137, 14.319, 13.19], [1.984, 1.737, 8.501], [0.019, 13.514, 10.178], [11.305, 1.718, 10.946], [11.876, 6.86, 6.967], [10.287, 7.416, 14.175], [5.135, 3.753, 0.052], [0.551, 9.319, 6.534], [8.337, 8.962, 14.807], [1.616, 9.979, 10.194], [3.708, 5.994, 12.151], [10.049, 12.129, 5.637], [6.395, 8.319, 11.471], [13.57, 2.689, 10.75], [9.182, 14.552, 8.693], [13.703, 11.208, 0.389], [1.981, 2.66, 4.597], [7.473, 1.709, 8.691], [12.745, 9.02, 9.755]], "Se": [[11.517, 0.162, 9.219], [3.176, 13.803, 0.225], [10.538, 7.326, 11.703], [12.154, 11.019, 5.378], [13.716, 7.089, 8.456], [3.816, 3.486, 3.3], [3.283, 1.862, 6.442], [12.576, 7.614, 0.194], [6.657, 8.372, 9.065], [13.445, 4.808, 11.818], [5.715, 0.04, 8.291], [9.493, 7.285, 2.595]], "Te": [[5.49, 11.541, 6.988], [5.015, 13.964, 3.912], [7.315, 2.221, 5.972], [3.767, 3.011, 12.397], [10.086, 14.603, 4.918], [10.177, 4.715, 14.559], [14.376, 13.731, 0.611], [5.346, 10.714, 1.198], [7.965, 10.121, 12.454], [0.232, 0.969, 12.039], [8.467, 10.451, 4.208], [0.345, 9.832, 1.962], [7.396, 6.29, 6.008], [8.343, 13.844, 11.158], [2.268, 7.97, 3.875], [14.595, 8.504, 11.818], [10.055, 8.593, 7.692], [10.968, 4.473, 7.556], [0.342, 4.61, 5.23], [3.931, 8.803, 12.229], [5.528, 4.181, 9.015], [2.352, 14.071, 8.937], [4.867, 11.255, 9.675], [14.398, 2.744, 8.212], [1.478, 12.179, 12.072], [12.205, 12.258, 11.792], [0.479, 5.168, 2.495], [6.801, 5.956, 12.579], [11.073, 1.005, 13.458], [14.093, 14.327, 6.431], [11.13, 10.713, 0.653], [2.912, 5.617, 14.737], [10.209, 3.554, 3.588], [1.628, 5.499, 10.443], [9.307, 11.987, 8.115], [14.401, 10.973, 8.513], [14.71, 2.574, 1.45], [7.34, 1.901, 13.98], [9.131, 13.019, 0.574], [2.729, 8.246, 7.844], [4.779, 6.933, 3.123], [9.39, 3.454, 10.778], [1.866, 11.606, 5.629], [6.959, 5.099, 1.59], [12.924, 7.261, 4.575]]}}, "run_times": ["melt and quench on a learned NEP in LAMMPS, and an anneal on PET-MAD-S 1.6, 6 runs (97 to 103 atoms): 847 to 1,373 s each on 4 vCPUs (AMD EPYC).", "r²SCAN+rVV10 relaxation in VASP, 6 runs (97 to 103 atoms): 713 to 1,306 s each on 16 vCPUs (AMD EPYC, Intel Xeon).", "r²SCAN response to a field in VASP, 2 runs (97 to 103 atoms): 3,116 to 3,178 s each on 16 vCPUs (AMD EPYC).", "r²SCAN+rVV10 force constants in VASP, 2 runs (97 to 103 atoms): 702 s each on 16 vCPUs (AMD EPYC, Intel Xeon).", "r²SCAN+rVV10 elastic constants in VASP, 6 runs (97 to 103 atoms): 858 to 1,418 s each on 16 vCPUs (AMD EPYC, Intel Xeon).", "HSE06 levels in VASP, 4 runs (97 to 103 atoms): 151 to 616 s each on 16 vCPUs (AMD EPYC).", "r²SCAN optical spectrum in VASP, 4 runs (97 to 103 atoms): 539 to 1,023 s each on 16 vCPUs (AMD EPYC, Intel Xeon).", "r²SCAN response to a field in VASP, with no result, 2 runs: 78 to 116 s each on 16 vCPUs (AMD EPYC)."]}